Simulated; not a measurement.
{"formula": "Ca2Os2O7", "space_group": "Fd-3m", "property": "orbital make-up of the electronic states", "method": {"name": "r²SCAN, with Löwdin's projections of the states", "program": "our DFT code", "known_error": "In our tests on 61 crystals, our DFT code and VASP agreed within 0.05 eV on a centre and 1 point on a share nine times in ten, but another choice of orbitals often changes a share by 10 to 60% of itself, and typically moves a centre by 0.1 eV, or by 0.3 for an early metal's d and 0.7 for a metal's p."}, "notes": ["Our DFT code projects the states on free atoms' orbitals, made orthogonal by Löwdin's method, and our own script averages over energy, so counts and shares are approximate.", "A shell's centre is the mean energy of the middle 80% of its filled states, over all its element's atoms, and its marks are the means around their 10% and 90% points. Its count includes its share of the bonds, so a formally empty shell has one too.", "What a shell has below the lowest energy that is counted, as in the 2s bands of N, O and F, is left out, so its count can be short.", "Energies are from the valence-band top, and states are counted down to −12 eV. A shell may have gaps between its marks, so its centre is a mean and needn't be a level. Weight in a distant band can pull a mark far out, and the centre too.", "The shares of the highest filled and the lowest empty state are means over any states that are degenerate with them. Those within 0.3 eV can differ, since a flatter band nearby can outweigh that state.", "The rest of the states lies in shells that aren't named, such as most elements' outer s, or in no orbital, as between the atoms. Most metals' empty p shells aren't projected on, so their neighbours' counts and shares take in part of that weight.", "The empty d shell of Ca is projected on for the shares, and not for the counts.", "The d shell of Ca is wide enough to take in part of the neighbours' states, so its weight in the filled states can be too high.", "These states are calculated without spin–orbit coupling, which would split Os 5d.", "The remaining notes are on the crystal's structure and ground state.", "With spin–orbit coupling a gap in r²SCAN is usually too narrow, so it needn't be nearer the real one than the gap without.", "The magnetic orders were compared without spin–orbit coupling, which is strong on Os, and can change which is lowest.", "r²SCAN can choose the wrong magnetic order, or give one to a crystal that really has none."], "caution": "The crystal's structure or ground state is in some doubt; see the notes after the results.", "structure": {"origin_choice": 2, "cell": {"a": 10.245}, "sites": [["Ca", "16c", 0, 0, 0], ["Os", "16d", 0.5, 0.5, 0.5], ["O", "8a", 0.125, 0.125, 0.125], ["O", "48f", 0.4315, 0.125, 0.125]], "relaxed_in": "r²SCAN", "starting_structure": "a calculated one from the Alexandria database"}, "values": {"filled_shells": {"Os 5d": {"electrons_per_atom": 5.3, "centre_eV": -4.63, "lower_mark_eV": -8.0, "upper_mark_eV": -0.5}, "O 2p": {"electrons_per_atom": 5.0, "centre_eV": -3.88, "lower_mark_eV": -7.4, "upper_mark_eV": -0.8}}, "shares_within_0.3_eV_of_the_valence_band_top_percent": {"O 2p": 51, "Os 5d": 45, "Ca 3d": 1, "the rest": 2}, "shares_within_0.3_eV_of_the_conduction_band_bottom_percent": {"Os 5d": 69, "O 2p": 27, "Ca 3d": 1, "the rest": 3}, "shares_of_the_highest_filled_state_percent": {"Os 5d": 52, "O 2p": 45, "Ca 3d": 1, "the rest": 2}, "shares_of_the_lowest_empty_state_percent": {"Os 5d": 73, "O 2p": 23, "Ca 3d": 1, "the rest": 3}}, "ground_state": {"method": "r²SCAN", "program": "our DFT code", "energy_above_hull_meV_per_atom": 8, "magnetic_order": "antiferromagnetic"}, "notes_on_the_results": {"notes": ["The remaining notes are on the crystal's structure and ground state.", "The crystal lies 8 meV per atom above another structure of this formula, one from the Materials Project in space group Ima2.", "In its magnetic order, a distortion shifts atoms by up to 0.07 Å, which is averaged out in the structure that is given.", "The ground state's band edges weren't searched for again with spin–orbit coupling, so its gap with that may be too wide.", "Without a U, the gap in r²SCAN of a compound with moments on an open d shell can be several times too narrow."]}, "run_times": {"this_property": ["Our DFT code, r²SCAN single point with density of states, 2 runs (44 atoms, 48 k-points, 384-point k-mesh for the density of states, spin-polarised): 6.8 to 9.1 min each on 16 vCPUs (Intel Xeon).", "Of these, the runs added for the analysis of the shells (methods run: r²SCAN) used 2.4 vCPU-hours.", "Of these, the runs added for the analysis of the band edges (methods run: r²SCAN) used 1.8 vCPU-hours.", "A calculation may also rest on runs that weren't added for it."]}}